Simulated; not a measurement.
{"formula": "GaN", "crystal": "GaN", "space_group": "P6_3mc", "property": "how much a point defect lowers the lattice thermal conductivity", "of": {"defect": "F between the atoms", "charge": -1, "unpaired_electrons": 0, "masses_amu": {"F": 19.0}, "1e20_per_cm3_as_percent_of_the_atoms": 0.11}, "series": ["Defects between the atoms in GaN, at a charge of −1, as scatterers of heat", "F between the atoms in GaN, at each charge, as a scatterer of heat", "F between the atoms in different crystals, at a charge of −1, as a scatterer of heat"], "method": {"programs": "VASP 6.6.1 for the forces, phono3py 4.13 for three-phonon scattering and the Boltzmann equation, FourPhonon 1.3 for four-phonon scattering, and our own scripts for the sum over the three lowest branches, isotope scattering (by Tamura's formula), relaxations, force constants and T-matrix", "steps": ["The defect's spin and starting structure were taken from a separate search of ours in VASP, among several structures.", "It was relaxed in r²SCAN in supercells of 72 and 192 sites, and from r²SCAN's structure in HSE06 and in PBEsol in 72, each at that method's own lattice constants, in a uniform background charge. Since one k-point can distort a defect in the small supercell, r²SCAN relaxed it there with 3 symmetric ones, and the force that one alone then leaves was taken out of the other two methods' relaxations. Its distances and stretching constants are given for the large supercell in r²SCAN, and for the small one in the other two.", "In each of those, force constants were calculated for the guest and its first neighbours, and for any far-moved or spin-bearing atoms and their neighbours, by moves of ±0.02 Å, with symmetry used for equivalent atoms. HSE06 and PBEsol take the change from the small supercell to the large one from r²SCAN. Further out, to about 9 Å, the change in the force constants comes from the defect's strain and the pure crystal's third-order constants.", "Each phonon's rate of scattering is the T-matrix's, which holds to all orders for one defect in an endless crystal (after Mingo and others, 2010). It's averaged over the defect's orientations, multiplied by the concentration, and added to the phonon's other rates. A rate that is given for a frequency is a weighted mean over the phonons within about 12% of it, each scaled to it as the fourth power (or within about 20% and as the square, for the pure crystal's). So near a sharp resonance it can be far from the rate at that very frequency. Mass and bonds interfere, so their separate parts don't add up to the whole. A resonance here is a frequency at which one scattering channel's phase shift rises through an odd multiple of π/2, where that channel scatters as strongly as it can. It may be sharp or very broad, and is counted only if the shift goes on by at least 0.1π before it falls back. The shifts are found with the crystal's spectrum smoothed over about 0.2% of its highest frequency, so a resonance that needs a sharper feature of that spectrum, such as a flat band's edge, isn't counted. In 200 tests on coarser grids of frequencies and wavevectors, 96% gave the same result within 3%. In the others the lowest resonance moved by up to 60%, or was found on only one grid.", "The pure crystal was relaxed in each method, at 0 K and with no thermal expansion. HSE06's was relaxed in r²SCAN with the hybrid's change in the forces and stress added, as found in a supercell of 72 atoms.", "Its harmonic force constants come from moving each atom by ±0.02 Å, in r²SCAN in a supercell of 192 atoms. HSE06's and PBEsol's are those, plus the method's own difference from r²SCAN in 72 atoms. Each supercell has one k-point, away from Γ, and a cutoff of 420 eV. The dipoles' long-range part has VASP's Born charges in PBEsol, and the electronic permittivity in r²SCAN from our DFT code. It's multiplied by 1.05 in HSE06 and 0.91 in PBEsol, as fitted to their distant force constants.", "Its third- and fourth-order constants were fitted to the forces in small, randomly shaken supercells, in r²SCAN and in PBEsol. HSE06 has no fit of its own. It takes r²SCAN's, with the third order multiplied by 0.99, the ratio of the two methods' cubic forces in one shaken supercell.", "The conductivity is the lattice's alone, with three-phonon, four-phonon and natural isotope scattering, and is a mean over directions unless one is named. Relaxation times were summed over a mesh of 10,935 wavevectors, except in the three lowest branches, which our own script summed over 6,000 distinct ones that crowd towards Γ. There the three- and four-phonon rates are interpolated, with the three-phonon ones near Γ calculated on meshes two and four times as fine. For longer waves than were calculated, both are taken to fall as the square of the frequency. What the full solution of the Boltzmann equation adds to the relaxation times' result was taken from a mesh of 2,025 wavevectors, and the tunnelling between branches was added."], "known_error": "This method missed our pass mark against measurements at 300 K. For 11 impurities that give few free carriers, r²SCAN's added thermal resistivity is typically off by a factor of 1.6, either way, where the mark was 1.5. The worst three are off by 2.5 to 3, and the conductivity itself typically by 22%. Of 21 pairs of their samples that differ clearly, 15 are in the right order. A twelfth impurity gave no result. No interstitial is in that check. It's much worse for dopants that give free carriers. For five in Si, 3C-SiC and GaN, the measured added resistivity is typically four times r²SCAN's, and can be far more, probably because the carriers' own scattering is left out. So these values aren't those of a crystal with that many free carriers. The change in the force constants is cut off beyond the nearest atoms, in every method alike. Against r²SCAN's own forces for a frozen sound wave, on ten dopants, that put the bonds' part of the scattering off by about 10% in the middle of the acoustic band, and by a typical factor of 1.5 (2.7 at worst) at the lowest frequencies tested, either way. Against published calculations of 12 defects, r²SCAN's added resistivity is within 40% for nine. For three shallow dopants it's about two to four times smaller than theirs, which we haven't explained."}, "results": {"r²SCAN": {"mean_conductivity_at_300_K_without_free_carriers_W_per_m_K": {"pure": 236, "1e17 per cm³": 236, "1e18 per cm³": 235, "1e19 per cm³": 223, "1e20 per cm³": 159, "1e21 per cm³": 64.4}, "defects_per_cm3_that_lower_it_by": {"a tenth": 1.9e+19, "half": 2.5e+20}, "with_1e20_defects_per_cm3": {"fall_at_300_K_percent": 33, "added_thermal_resistivity_at_300_K_m_K_per_kW": 2.1, "conductivity_at_300_K_with_part_of_the_scattering_W_per_m_K": {"the change of the bonds alone, as if the guest had no mass": 164}, "other_conductivities_W_per_m_K": {"across c, at 300 K": {"pure": 234, "with_defects": 158}, "along c, at 300 K": {"pure": 241, "with_defects": 162}, "at 200 K": {"pure": 388, "with_defects": 239}, "at 400 K": {"pure": 169, "with_defects": 121}, "at 600 K": {"pure": 106, "with_defects": 82.3}, "with boundaries that limit free paths to 20 nm, at 300 K": {"pure": 21.3, "with_defects": 18.4}, "with boundaries that limit free paths to 100 nm, at 300 K": {"pure": 61.5, "with_defects": 45.5}, "with boundaries that limit free paths to 1000 nm, at 300 K": {"pure": 147, "with_defects": 94.8}}, "below_which_half_of_the_heat_is_carried_by_relaxation_times_at_300_K": {"frequency_THz": {"pure": 3.5}, "free_path_nm": {"pure": 350}}, "mean_scattering_rates_of_phonons_at_300_K_per_ns": {"1 THz": {"by_the_defects": 0.06, "by_their_bonds_alone": 0.056, "in_the_pure_crystal": 1.3}, "1.5 THz": {"by_the_defects": 0.29, "by_their_bonds_alone": 0.27, "in_the_pure_crystal": 2.2}, "2 THz": {"by_the_defects": 0.9, "by_their_bonds_alone": 0.81, "in_the_pure_crystal": 3.9}, "3 THz": {"by_the_defects": 4.4, "by_their_bonds_alone": 3.7, "in_the_pure_crystal": 12}, "4 THz": {"by_the_defects": 15, "by_their_bonds_alone": 13, "in_the_pure_crystal": 30}, "6 THz": {"by_the_defects": 31, "by_their_bonds_alone": 30, "in_the_pure_crystal": 27}}}, "lowest_resonance": {"frequency_THz": 7.5}, "the_guest's_neighbours": [{"to": "3 Ga", "distance_Å": 1.98, "stretching_constant_eV_per_Å2": 4.5}, {"to": "3 N", "distance_Å": 2.31, "stretching_constant_eV_per_Å2": 7.0}, {"to": "3 N", "distance_Å": 2.43, "stretching_constant_eV_per_Å2": 5.2}, {"to": "3 Ga", "distance_Å": 2.56, "stretching_constant_eV_per_Å2": -0.3}], "principal_stiffnesses_against_moving_that_atom_alone_eV_per_Å2": {"F": [11.9, 15.9, 15.9]}}, "HSE06": {"mean_conductivity_at_300_K_without_free_carriers_W_per_m_K": {"pure": 234, "1e17 per cm³": 234, "1e18 per cm³": 233, "1e19 per cm³": 222, "1e20 per cm³": 163, "1e21 per cm³": 68.0}, "defects_per_cm3_that_lower_it_by": {"a tenth": 2.1e+19, "half": 2.8e+20}, "with_1e20_defects_per_cm3": {"fall_at_300_K_percent": 31, "added_thermal_resistivity_at_300_K_m_K_per_kW": 1.9, "conductivity_at_300_K_with_part_of_the_scattering_W_per_m_K": {"the change of the bonds alone, as if the guest had no mass": 167}, "other_conductivities_W_per_m_K": {"across c, at 300 K": {"pure": 235, "with_defects": 163}, "along c, at 300 K": {"pure": 234, "with_defects": 163}, "at 200 K": {"pure": 390, "with_defects": 247}, "at 400 K": {"pure": 167, "with_defects": 123}, "at 600 K": {"pure": 104, "with_defects": 82.8}, "with boundaries that limit free paths to 20 nm, at 300 K": {"pure": 21.5, "with_defects": 18.6}, "with boundaries that limit free paths to 100 nm, at 300 K": {"pure": 60.9, "with_defects": 45.8}, "with boundaries that limit free paths to 1000 nm, at 300 K": {"pure": 144, "with_defects": 95.4}}, "below_which_half_of_the_heat_is_carried_by_relaxation_times_at_300_K": {"frequency_THz": {"pure": 3.4}, "free_path_nm": {"pure": 370}}, "mean_scattering_rates_of_phonons_at_300_K_per_ns": {"1 THz": {"by_the_defects": 0.055, "by_their_bonds_alone": 0.051, "in_the_pure_crystal": 1.2}, "1.5 THz": {"by_the_defects": 0.27, "by_their_bonds_alone": 0.25, "in_the_pure_crystal": 2.1}, "2 THz": {"by_the_defects": 0.84, "by_their_bonds_alone": 0.75, "in_the_pure_crystal": 3.9}, "3 THz": {"by_the_defects": 4.1, "by_their_bonds_alone": 3.4, "in_the_pure_crystal": 12}, "4 THz": {"by_the_defects": 14, "by_their_bonds_alone": 12, "in_the_pure_crystal": 30}, "6 THz": {"by_the_defects": 29, "by_their_bonds_alone": 28, "in_the_pure_crystal": 29}}}, "lowest_resonance": "none up to 8 THz, below which over 90% of the pure crystal's heat is carried", "the_guest's_neighbours": [{"to": "3 Ga", "distance_Å": 1.98, "stretching_constant_eV_per_Å2": 4.6}, {"to": "3 N", "distance_Å": 2.3, "stretching_constant_eV_per_Å2": 7.2}, {"to": "3 N", "distance_Å": 2.42, "stretching_constant_eV_per_Å2": 5.3}, {"to": "3 Ga", "distance_Å": 2.56, "stretching_constant_eV_per_Å2": -0.3}], "principal_stiffnesses_against_moving_that_atom_alone_eV_per_Å2": {"F": [11.9, 15.8, 15.8]}}, "PBEsol": {"mean_conductivity_at_300_K_without_free_carriers_W_per_m_K": {"pure": 221, "1e17 per cm³": 221, "1e18 per cm³": 219, "1e19 per cm³": 209, "1e20 per cm³": 151, "1e21 per cm³": 62.5}, "defects_per_cm3_that_lower_it_by": {"a tenth": 2e+19, "half": 2.7e+20}, "with_1e20_defects_per_cm3": {"fall_at_300_K_percent": 32, "added_thermal_resistivity_at_300_K_m_K_per_kW": 2.1, "conductivity_at_300_K_with_part_of_the_scattering_W_per_m_K": {"the change of the bonds alone, as if the guest had no mass": 155}, "other_conductivities_W_per_m_K": {"across c, at 300 K": {"pure": 220, "with_defects": 150}, "along c, at 300 K": {"pure": 223, "with_defects": 153}, "at 200 K": {"pure": 367, "with_defects": 229}, "at 400 K": {"pure": 157, "with_defects": 114}, "at 600 K": {"pure": 97.0, "with_defects": 76.7}, "with boundaries that limit free paths to 20 nm, at 300 K": {"pure": 20.6, "with_defects": 17.8}, "with boundaries that limit free paths to 100 nm, at 300 K": {"pure": 58.6, "with_defects": 43.7}, "with boundaries that limit free paths to 1000 nm, at 300 K": {"pure": 138, "with_defects": 90.3}}, "below_which_half_of_the_heat_is_carried_by_relaxation_times_at_300_K": {"frequency_THz": {"pure": 3.4}, "free_path_nm": {"pure": 350}}, "mean_scattering_rates_of_phonons_at_300_K_per_ns": {"1 THz": {"by_the_defects": 0.063, "by_their_bonds_alone": 0.059, "in_the_pure_crystal": 1.3}, "1.5 THz": {"by_the_defects": 0.31, "by_their_bonds_alone": 0.29, "in_the_pure_crystal": 2.4}, "2 THz": {"by_the_defects": 0.97, "by_their_bonds_alone": 0.87, "in_the_pure_crystal": 4.1}, "3 THz": {"by_the_defects": 4.7, "by_their_bonds_alone": 4.0, "in_the_pure_crystal": 13}, "4 THz": {"by_the_defects": 18, "by_their_bonds_alone": 16, "in_the_pure_crystal": 33}, "6 THz": {"by_the_defects": 30, "by_their_bonds_alone": 29, "in_the_pure_crystal": 29}}}, "lowest_resonance": {"frequency_THz": 7.3}, "the_guest's_neighbours": [{"to": "3 Ga", "distance_Å": 1.99, "stretching_constant_eV_per_Å2": 4.5}, {"to": "3 N", "distance_Å": 2.29, "stretching_constant_eV_per_Å2": 6.8}, {"to": "3 N", "distance_Å": 2.43, "stretching_constant_eV_per_Å2": 4.9}, {"to": "3 Ga", "distance_Å": 2.55, "stretching_constant_eV_per_Å2": -0.2}], "principal_stiffnesses_against_moving_that_atom_alone_eV_per_Å2": {"F": [11.3, 15.0, 15.0]}}}, "agreement": "At 300 K, 1e20 of these defects per cm³ lower the mean conductivity by 33% in r²SCAN, 31% in HSE06 and 32% in PBEsol. So the methods agree closely on the added resistivity, whose largest value is 1.11 times the smallest. The lowest resonance is at 7.5 THz in r²SCAN and 7.3 THz in PBEsol, but HSE06 has none in the range that was searched.", "structure": {"host": {"cell_in_Å": {"r²SCAN": {"a": 3.189, "c": 5.193}, "HSE06": {"a": 3.184, "c": 5.18}, "PBEsol": {"a": 3.181, "c": 5.182}}, "sites_in_r²SCAN": [["Ga", "2b", 0.3333, 0.6667, 0.0], ["N", "2b", 0.3333, 0.6667, 0.3768]], "starting_structure": "a calculated one from the Materials Project"}, "the_guest's_place_in_r²SCAN_as_fractions_of_the_cell": [0.0, 0.0, 0.151], "nearby_atoms_in_r²SCAN_in_Å_from_the_guest_with_x_along_a_and_y_in_the_plane_of_a_and_b": [["F", 0.0, 0.0, 0.0], ["Ga", 1.58, -0.91, -0.78], ["Ga", 0.0, 1.82, -0.78], ["Ga", -1.58, -0.91, -0.78], ["N", 1.69, -0.97, 1.24], ["N", 0.0, 1.95, 1.24], ["N", -1.69, -0.97, 1.24], ["N", 1.66, 0.96, -1.49], ["N", 0.0, -1.92, -1.49], ["N", -1.66, 0.96, -1.49], ["Ga", 1.58, 0.91, 1.8], ["Ga", 0.0, -1.83, 1.8], ["Ga", -1.58, 0.91, 1.8]]}, "notes": {"on all the methods": ["These values are for this defect alone, spread at random, with no clusters or precipitates. The higher concentrations may be far more than the crystal can dissolve.", "A charged defect comes with free carriers or with other defects that balance its charge, and their own scattering is left out, as is any heat that carriers conduct. For a shallow dopant, the free carriers can scatter more than the dopant does.", "The charge's pull on the ions is included only within the supercell. In 16 tests in r²SCAN, carrying it on to 11 Å by Coulomb's law typically raised the added resistivity by about 10% (from −4 to +21%), so it's probably a little low here, unless other charges screen that pull. The rates at the lowest frequencies typically rose by half, and at most nearly threefold, while some others fell. In 56 more tests it moved the lowest resonance by over 10% in about a tenth, and at most by a factor of two.", "Spin–orbit coupling is left out.", "In r²SCAN, the added resistivity at 1e20 per cm³ changes by 1.4% without the finest mesh of wavevectors, by relaxation times.", "The pure crystal's own force constants and scattering rates were calculated once beforehand, in 599 core-hours, which the runs below leave out.", "VASP prints its BRMIX warning once in a charged cell's first, rough run, since that starts from neutral atoms' density. That one is harmless."]}, "run_times": ["r²SCAN relaxation in VASP, 2 runs (73 to 193 atoms): 1,225 to 3,355 s each on 32 vCPUs (AMD EPYC).", "r²SCAN relaxation in VASP (73 atoms): 204 s on 16 vCPUs (AMD EPYC).", "r²SCAN force constants in VASP, 2 runs (73 atoms): 919 to 2,397 s each on 16 vCPUs (AMD EPYC).", "the change in the force constants, and the supercell's stability, 4 runs: 1 to 2 s each on 4 vCPUs (AMD EPYC, Intel Xeon).", "r²SCAN force constants in VASP, 5 runs (193 atoms): 3,357 to 4,823 s each on 32 vCPUs (AMD EPYC, Intel Xeon).", "the T-matrix, and the Boltzmann equation in phono3py, 3 runs: 168 to 193 s each on 16 vCPUs (AMD EPYC, Intel Xeon).", "the scattering's phase shifts, for any resonances, 3 runs: 62 to 75 s each on 16 vCPUs (Intel Xeon).", "HSE06 relaxation in VASP (73 atoms): 1,006 s on 32 vCPUs (AMD EPYC).", "HSE06 force constants in VASP, 5 runs (73 atoms): 1,418 to 2,243 s each on 32 vCPUs (AMD EPYC, Intel Xeon).", "PBEsol relaxation in VASP (73 atoms): 159 s on 16 vCPUs (Intel Xeon).", "PBEsol force constants in VASP (73 atoms): 1,309 s on 16 vCPUs (AMD EPYC)."]}